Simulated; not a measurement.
{"formula": "Sr2AlO3F", "space_group": "P4/nmm", "property": "relaxed structure and formation energy", "method": {"name": "r²SCAN", "program": "dft", "known_error": "On oxides and halides in our tests, it missed measured formation enthalpies by 0.07 eV per atom and volumes by 1% on average. Its competing phases and elements may have used any of our builds. Put on one zero, their energies agreed within 0.13 meV per atom in nine of ten, but about one magnetic run in fifty ended in another state."}, "notes": ["A learned potential took the relaxation's first steps, and DFT finished it. No distortion of lower symmetry was looked for, except any that an order of spins or orbitals brings, so the crystal may be unstable against one.", "The hull is built from a list of measured and predicted phases of these elements, in the same method. Most of those were relaxed by a learned potential and then loosely by DFT, which in a few left the potential's cell as it was.", "A label such as Sr1 counts that element's sites, in the structure's order.", "The formation energy is relative to fcc Sr (ferromagnetic in r²SCAN, unlike the real metal; the moments lower that metal by about 8 meV per Sr atom), fcc Al, O₂ molecules and F₂ molecules.", "Our list of phases has no other structure of this formula, so none was compared.", "The gap in r²SCAN is typically 20 to 30% too narrow, by our tests."], "values": {"formation_energy_eV_per_atom": -3.426, "energy_above_hull_meV_per_atom": 17, "cohesive_energy_eV_per_atom": 5.8, "band_gap_eV": 4.07, "gap_is_direct": false, "least_direct_gap_eV": 4.93, "density_g_per_cm3": 4.88, "volume_Å3_per_atom": 13.09, "magnetic_order": "none", "dimensions_of_bonding": 3, "is_polar": false, "nearest_neighbours_Å": {"Al–O": 1.81, "Sr–O": 2.49, "Sr–F": 2.54}, "neighbours": {"Sr1": "9 O (1 at 2.51, 4 at 2.64 and 4 at 2.71 Å)", "Sr2": "4 O at 2.49 Å and 5 F (1 at 2.54 and 4 at 2.73 Å)", "Al": "5 O (1 at 1.81 and 4 at 1.89 Å) [AlO₅ square pyramid]", "O1": "1 Al at 1.81 Å and 5 Sr (1 at 2.51 and 4 at 2.64 Å)", "O2": "2 Al at 1.89 Å (159° apart) and 4 Sr (2 at 2.49 and 2 at 2.71 Å)", "F": "5 Sr (1 at 2.54 and 4 at 2.73 Å)"}, "shortest_distances_of_other_pairs_Å": {"Sr–Al": 3.1, "Sr–Sr": 3.63, "Al–Al": 3.73}, "lowest_mixture_of_other_formulas": [{"formula": "Sr3AlO4F", "space_group": "I4/mcm", "share_of_atoms": 0.643, "formation_energy_eV_per_atom": -3.352, "structure_is_from": "the Materials Project"}, {"formula": "Sr2Al3O6F", "space_group": "P-1", "share_of_atoms": 0.286, "formation_energy_eV_per_atom": -3.451, "structure_is_by_analogy": true}, {"formula": "SrF2", "space_group": "Fm-3m", "share_of_atoms": 0.071, "formation_energy_eV_per_atom": -4.24, "structure_is_from": "the Materials Project"}], "energy_above_that_mixture_meV_per_atom": 17}, "structure": {"origin_choice": 2, "cell": {"a": 3.725, "c": 13.21}, "sites": [["Sr", "2c", 0.25, 0.25, 0.1018], ["Sr", "2c", 0.25, 0.25, 0.3765], ["Al", "2c", 0.25, 0.25, 0.7743], ["O", "2c", 0.25, 0.25, 0.9117], ["O", "4f", 0.75, 0.25, 0.2513], ["F", "2c", 0.25, 0.25, 0.5686]], "relaxed_in": "r²SCAN", "before_relaxation": {"source": "a calculated one, made by putting other elements into a structure from the Materials Project or the Crystallography Open Database and relaxing it with the learned potential PET-OMat", "space_group": "P4/nmm", "origin_choice": 2, "cell": {"a": 3.762, "c": 13.356}, "sites": [["Sr", "2c", 0.25, 0.25, 0.1017], ["Sr", "2c", 0.25, 0.25, 0.3758], ["Al", "2c", 0.25, 0.25, 0.7751], ["O", "2c", 0.25, 0.25, 0.9122], ["O", "4f", 0.75, 0.25, 0.2508], ["F", "2c", 0.25, 0.25, 0.5689]]}}, "notes_on_the_results": {"notes": ["Through its 9 O, Sr1 shares faces with 5 Sr and 4 Al, edges with 4 Sr, and corners with 8 Sr and 1 Al. Through its 4 O and 5 F, Sr2 shares faces with 5 Sr, edges with 4 Sr and 4 Al, and corners with 8 Sr. Through its 5 O, Al shares faces with 4 Sr, edges with 4 Sr, and corners with 1 Sr and 4 Al (Al–O–Al 159°).", "No moments survive from a start with parallel spins.", "The band gap is indirect, from A to Γ. The least direct gap lies at Γ."]}, "run_times": {"relaxation_and_ground_state": ["The learned potential PET-MAD, first guess at the structure, which DFT may not use (14 atoms): 12 s on 4 vCPUs (AMD EPYC).", "r²SCAN single point, 2 runs (14 atoms): 9 s (196 k-points) and 14 s (50 k-points, spin-polarised) on 4 vCPUs (Intel Xeon).", "r²SCAN relaxation (14 atoms, 50 k-points, 6 steps): 20 s on 16 vCPUs (Intel Xeon).", "r²SCAN single point with band energies, 2 runs (14 atoms, 50 k-points): 7 s (bands at 6 k-points) and 16 s (bands at 45 k-points) on 4 vCPUs (Intel Xeon).", "Together these used 9.2 vCPU-minutes."]}}